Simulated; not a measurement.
{"series": "On α-AlF₃(11-20), BL₃ hands one L to one Al atom, and leaves with one of the surface's halogen atoms", "what_changes": "the ligand L", "about": "These values are gathered from the members' own records, and the series may have further members that aren't given here. A pair of members is compared in the methods that have both. The methods disagree on it if two put it in opposite orders, each by more than any stated margin, and it's otherwise too close to tell if one is within that margin. Signs are counted likewise. A percentage is null where the mean size is within the margin. Agreement between methods doesn't show that they're right.", "quantities": [{"quantity": "the barrier from the lowest earlier minimum on the surface to the saddle, in eV", "methods_and_checks": ["A model of a step in thermal atomic layer etching. Materials and reagents are varied systematically, so this pair needn't be a known or workable etch. A star marks what is bound to the surface. Each gas is the one written molecule, though some would condense or form dimers, as those of Al and Ga do strongly. Plane-wave PAW DFT on slabs in the DFT code, with no zero-point terms. A learned potential proposed the structures, r²SCAN+rVV10 converged them, and any other method is a single point on those. This sort missed our check against the temperatures at which chlorosilanes begin to exchange Cl for F on fluoride powders, which tests only an order. Over 14 cases, the path's highest point over the free reagent in r²SCAN+rVV10 put 16 of 22 like pairs (73%) in the measured order, where the mark was 75% and chance gives 50%. No other reagent or sort of surface was tested. Si(CH₃)₄, which doesn't react, lay above SiCl₄ on 5 of the 5 fluorides that have both values, where the mark was 5 of 6. No single step's measured barrier was found. RPBE has no dispersion term, so can put a state that dispersion binds, as it does a large adsorbed molecule, far too high. The methods' agreement is therefore also counted without it. A search with twice the effort and another seed led DFT to a highest saddle or a product over 0.1 eV lower in 8 of 28 repeated cases (by up to 1.19 eV), and to another sort of outcome in 3. On bare oxides alone, it found a lower one in 4 of 7. "], "members": [{"member": "CH₃", "note": "F* + B(CH₃)₃ → CH₃* + BF(CH₃)₂. B goes to a terminal F of the same Al atom. The B–F bond forms before the path's start. A rough scan in DFT found no higher saddle on the way into that adduct. In r²SCAN+rVV10 this path's own products lie 0.5 eV above the saddle.", "r²SCAN+rVV10": 0.47, "HSE06-D3(BJ)": 0.39, "rev-vdW-DF2": 0.39, "RPBE": 0.24, "ωB97M-V": 0.43}, {"member": "Cl", "note": "F* + BCl₃ → Cl* + BFCl₂. B goes to a terminal F of the same Al atom. The B–F bond forms before the path's start. Any barrier on the way into that adduct is unknown. In r²SCAN+rVV10 this path's own products lie 0.7 eV above the saddle.", "r²SCAN+rVV10": 0.32, "HSE06-D3(BJ)": 0.34, "rev-vdW-DF2": 0.33, "RPBE": 0.32, "ωB97M-V": 0.33}], "agreement": {"margin": 0.03, "all methods but RPBE": {"on_each_member's_sign": {"agree": 2, "disagree": 0}, "on_each_pair's_order": {"agree": 1, "disagree": 0}}, "all methods": {"on_each_member's_sign": {"agree": 2, "disagree": 0}, "on_each_pair's_order": {"agree": 0, "disagree": 1}}, "HSE06-D3(BJ) against r²SCAN+rVV10": {"on_each_member's_sign": {"agree": 2, "disagree": 0}, "on_each_pair's_order": {"agree": 1, "disagree": 0}, "mean_difference": -0.03, "mean_absolute_difference_as_percent_of_the_mean_size": 12.7, "mean_absolute_difference_in_changes_between_members_as_percent_of_their_mean_size": 66.7}, "rev-vdW-DF2 against r²SCAN+rVV10": {"on_each_member's_sign": {"agree": 2, "disagree": 0}, "on_each_pair's_order": {"agree": 1, "disagree": 0}, "mean_difference": -0.035, "mean_absolute_difference_as_percent_of_the_mean_size": 11.4, "mean_absolute_difference_in_changes_between_members_as_percent_of_their_mean_size": 60.0}, "ωB97M-V against r²SCAN+rVV10": {"on_each_member's_sign": {"agree": 2, "disagree": 0}, "on_each_pair's_order": {"agree": 1, "disagree": 0}, "mean_difference": -0.015, "mean_absolute_difference_as_percent_of_the_mean_size": 6.3, "mean_absolute_difference_in_changes_between_members_as_percent_of_their_mean_size": 33.3}, "RPBE against r²SCAN+rVV10": {"on_each_member's_sign": {"agree": 2, "disagree": 0}, "on_each_pair's_order": {"agree": 0, "disagree": 1}, "mean_difference": -0.115, "mean_absolute_difference_as_percent_of_the_mean_size": 29.1, "mean_absolute_difference_in_changes_between_members_as_percent_of_their_mean_size": 153.3}}}, {"quantity": "the largest rise on the whole way from the reactants to the products, any desorption included, in eV", "methods_and_checks": ["A model of a step in thermal atomic layer etching. Materials and reagents are varied systematically, so this pair needn't be a known or workable etch. A star marks what is bound to the surface. Each gas is the one written molecule, though some would condense or form dimers, as those of Al and Ga do strongly. Plane-wave PAW DFT on slabs in the DFT code, with no zero-point terms. A learned potential proposed the structures, r²SCAN+rVV10 converged them, and any other method is a single point on those. This sort missed our check against the temperatures at which chlorosilanes begin to exchange Cl for F on fluoride powders, which tests only an order. Over 14 cases, the path's highest point over the free reagent in r²SCAN+rVV10 put 16 of 22 like pairs (73%) in the measured order, where the mark was 75% and chance gives 50%. No other reagent or sort of surface was tested. Si(CH₃)₄, which doesn't react, lay above SiCl₄ on 5 of the 5 fluorides that have both values, where the mark was 5 of 6. No single step's measured barrier was found. RPBE has no dispersion term, so can put a state that dispersion binds, as it does a large adsorbed molecule, far too high. The methods' agreement is therefore also counted without it. A search with twice the effort and another seed led DFT to a highest saddle or a product over 0.1 eV lower in 8 of 28 repeated cases (by up to 1.19 eV), and to another sort of outcome in 3. On bare oxides alone, it found a lower one in 4 of 7. "], "members": [{"member": "CH₃", "note": "F* + B(CH₃)₃ → CH₃* + BF(CH₃)₂. B goes to a terminal F of the same Al atom. The B–F bond forms before the path's start. A rough scan in DFT found no higher saddle on the way into that adduct. In r²SCAN+rVV10 this path's own products lie 0.5 eV above the saddle. In r²SCAN+rVV10 it is the leaving molecule's desorption (with any later settling of the surface), after the exchange, from the most strongly bound state that a separate search found, into which no path was calculated. Along the path alone it's 0.98 eV.", "r²SCAN+rVV10": 1.24, "HSE06-D3(BJ)": 1.04, "rev-vdW-DF2": 0.97, "RPBE": 0.74, "ωB97M-V": 1.18}, {"member": "Cl", "note": "F* + BCl₃ → Cl* + BFCl₂. B goes to a terminal F of the same Al atom. The B–F bond forms before the path's start. Any barrier on the way into that adduct is unknown. In r²SCAN+rVV10 this path's own products lie 0.7 eV above the saddle. ", "HSE06-D3(BJ)": 0.85, "rev-vdW-DF2": 0.76, "RPBE": 0.32, "ωB97M-V": 0.92}]}, {"quantity": "the saddle's energy from the gas, in eV", "methods_and_checks": ["A model of a step in thermal atomic layer etching. Materials and reagents are varied systematically, so this pair needn't be a known or workable etch. A star marks what is bound to the surface. Each gas is the one written molecule, though some would condense or form dimers, as those of Al and Ga do strongly. Plane-wave PAW DFT on slabs in the DFT code, with no zero-point terms. A learned potential proposed the structures, r²SCAN+rVV10 converged them, and any other method is a single point on those. This sort missed our check against the temperatures at which chlorosilanes begin to exchange Cl for F on fluoride powders, which tests only an order. Over 14 cases, the path's highest point over the free reagent in r²SCAN+rVV10 put 16 of 22 like pairs (73%) in the measured order, where the mark was 75% and chance gives 50%. No other reagent or sort of surface was tested. Si(CH₃)₄, which doesn't react, lay above SiCl₄ on 5 of the 5 fluorides that have both values, where the mark was 5 of 6. No single step's measured barrier was found. RPBE has no dispersion term, so can put a state that dispersion binds, as it does a large adsorbed molecule, far too high. The methods' agreement is therefore also counted without it. A search with twice the effort and another seed led DFT to a highest saddle or a product over 0.1 eV lower in 8 of 28 repeated cases (by up to 1.19 eV), and to another sort of outcome in 3. On bare oxides alone, it found a lower one in 4 of 7. "], "members": [{"member": "CH₃", "note": "F* + B(CH₃)₃ → CH₃* + BF(CH₃)₂. B goes to a terminal F of the same Al atom. The B–F bond forms before the path's start. A rough scan in DFT found no higher saddle on the way into that adduct. In r²SCAN+rVV10 this path's own products lie 0.5 eV above the saddle.", "r²SCAN+rVV10": -0.29, "HSE06-D3(BJ)": -0.19, "rev-vdW-DF2": -0.12, "RPBE": 0.74, "ωB97M-V": -0.25}, {"member": "Cl", "note": "F* + BCl₃ → Cl* + BFCl₂. B goes to a terminal F of the same Al atom. The B–F bond forms before the path's start. Any barrier on the way into that adduct is unknown. In r²SCAN+rVV10 this path's own products lie 0.7 eV above the saddle.", "HSE06-D3(BJ)": -0.86, "rev-vdW-DF2": -0.71, "RPBE": 0.25, "ωB97M-V": -0.96}]}, {"quantity": "the adsorption energy, in eV", "methods_and_checks": ["A model of a step in thermal atomic layer etching. Materials and reagents are varied systematically, so this pair needn't be a known or workable etch. A star marks what is bound to the surface. Each gas is the one written molecule, though some would condense or form dimers, as those of Al and Ga do strongly. Plane-wave PAW DFT on slabs in the DFT code, with no zero-point terms. A learned potential proposed the structures, r²SCAN+rVV10 converged them, and any other method is a single point on those. This sort missed our check against the temperatures at which chlorosilanes begin to exchange Cl for F on fluoride powders, which tests only an order. Over 14 cases, the path's highest point over the free reagent in r²SCAN+rVV10 put 16 of 22 like pairs (73%) in the measured order, where the mark was 75% and chance gives 50%. No other reagent or sort of surface was tested. Si(CH₃)₄, which doesn't react, lay above SiCl₄ on 5 of the 5 fluorides that have both values, where the mark was 5 of 6. No single step's measured barrier was found. RPBE has no dispersion term, so can put a state that dispersion binds, as it does a large adsorbed molecule, far too high. The methods' agreement is therefore also counted without it. A search with twice the effort and another seed led DFT to a highest saddle or a product over 0.1 eV lower in 8 of 28 repeated cases (by up to 1.19 eV), and to another sort of outcome in 3. On bare oxides alone, it found a lower one in 4 of 7. "], "members": [{"member": "CH₃", "note": "F* + B(CH₃)₃ → CH₃* + BF(CH₃)₂. The gas is bound as an adduct, by its B to the surface's F.", "r²SCAN+rVV10": -0.75, "HSE06-D3(BJ)": -0.59, "rev-vdW-DF2": -0.51, "RPBE": 0.51, "ωB97M-V": -0.69}, {"member": "Cl", "note": "F* + BCl₃ → Cl* + BFCl₂. The gas is bound as an adduct, by its B to the surface's F.", "r²SCAN+rVV10": -1.31, "HSE06-D3(BJ)": -1.2, "rev-vdW-DF2": -1.04, "RPBE": -0.06, "ωB97M-V": -1.29}], "agreement": {"margin": 0.03, "all methods but RPBE": {"on_each_member's_sign": {"agree": 2, "disagree": 0}, "on_each_pair's_order": {"agree": 1, "disagree": 0}}, "all methods": {"on_each_member's_sign": {"agree": 1, "disagree": 1}, "on_each_pair's_order": {"agree": 1, "disagree": 0}}, "HSE06-D3(BJ) against r²SCAN+rVV10": {"on_each_member's_sign": {"agree": 2, "disagree": 0}, "on_each_pair's_order": {"agree": 1, "disagree": 0}, "mean_difference": 0.135, "mean_absolute_difference_as_percent_of_the_mean_size": 13.1, "mean_absolute_difference_in_changes_between_members_as_percent_of_their_mean_size": 8.9}, "rev-vdW-DF2 against r²SCAN+rVV10": {"on_each_member's_sign": {"agree": 2, "disagree": 0}, "on_each_pair's_order": {"agree": 1, "disagree": 0}, "mean_difference": 0.255, "mean_absolute_difference_as_percent_of_the_mean_size": 24.8, "mean_absolute_difference_in_changes_between_members_as_percent_of_their_mean_size": 5.4}, "ωB97M-V against r²SCAN+rVV10": {"on_each_member's_sign": {"agree": 2, "disagree": 0}, "on_each_pair's_order": {"agree": 1, "disagree": 0}, "mean_difference": 0.04, "mean_absolute_difference_as_percent_of_the_mean_size": 3.9, "mean_absolute_difference_in_changes_between_members_as_percent_of_their_mean_size": 7.1}, "RPBE against r²SCAN+rVV10": {"on_each_member's_sign": {"agree": 1, "disagree": 1}, "on_each_pair's_order": {"agree": 1, "disagree": 0}, "mean_difference": 1.25, "mean_absolute_difference_as_percent_of_the_mean_size": 121.8, "mean_absolute_difference_in_changes_between_members_as_percent_of_their_mean_size": 1.8}}}, {"quantity": "the reaction energy, in eV", "methods_and_checks": ["A model of a step in thermal atomic layer etching. Materials and reagents are varied systematically, so this pair needn't be a known or workable etch. A star marks what is bound to the surface. Each gas is the one written molecule, though some would condense or form dimers, as those of Al and Ga do strongly. Plane-wave PAW DFT on slabs in the DFT code, with no zero-point terms. A learned potential proposed the structures, r²SCAN+rVV10 converged them, and any other method is a single point on those. This sort missed our check against the temperatures at which chlorosilanes begin to exchange Cl for F on fluoride powders, which tests only an order. Over 14 cases, the path's highest point over the free reagent in r²SCAN+rVV10 put 16 of 22 like pairs (73%) in the measured order, where the mark was 75% and chance gives 50%. No other reagent or sort of surface was tested. Si(CH₃)₄, which doesn't react, lay above SiCl₄ on 5 of the 5 fluorides that have both values, where the mark was 5 of 6. No single step's measured barrier was found. RPBE has no dispersion term, so can put a state that dispersion binds, as it does a large adsorbed molecule, far too high. The methods' agreement is therefore also counted without it. A search with twice the effort and another seed led DFT to a highest saddle or a product over 0.1 eV lower in 8 of 28 repeated cases (by up to 1.19 eV), and to another sort of outcome in 3. On bare oxides alone, it found a lower one in 4 of 7. "], "members": [{"member": "CH₃", "note": "F* + B(CH₃)₃ → CH₃* + BF(CH₃)₂.", "r²SCAN+rVV10": 0.23, "HSE06-D3(BJ)": 0.17, "rev-vdW-DF2": 0.18, "RPBE": 0.27, "ωB97M-V": 0.17}, {"member": "Cl", "note": "F* + BCl₃ → Cl* + BFCl₂.", "r²SCAN+rVV10": -0.33, "HSE06-D3(BJ)": -0.36, "rev-vdW-DF2": -0.27, "RPBE": -0.16, "ωB97M-V": -0.37}], "agreement": {"margin": 0.03, "all methods but RPBE": {"on_each_member's_sign": {"agree": 2, "disagree": 0}, "on_each_pair's_order": {"agree": 1, "disagree": 0}}, "all methods": {"on_each_member's_sign": {"agree": 2, "disagree": 0}, "on_each_pair's_order": {"agree": 1, "disagree": 0}}, "HSE06-D3(BJ) against r²SCAN+rVV10": {"on_each_member's_sign": {"agree": 2, "disagree": 0}, "on_each_pair's_order": {"agree": 1, "disagree": 0}, "mean_difference": -0.045, "mean_absolute_difference_as_percent_of_the_mean_size": 16.1, "mean_absolute_difference_in_changes_between_members_as_percent_of_their_mean_size": 5.4}, "rev-vdW-DF2 against r²SCAN+rVV10": {"on_each_member's_sign": {"agree": 2, "disagree": 0}, "on_each_pair's_order": {"agree": 1, "disagree": 0}, "mean_difference": 0.005, "mean_absolute_difference_as_percent_of_the_mean_size": 19.6, "mean_absolute_difference_in_changes_between_members_as_percent_of_their_mean_size": 19.6}, "ωB97M-V against r²SCAN+rVV10": {"on_each_member's_sign": {"agree": 2, "disagree": 0}, "on_each_pair's_order": {"agree": 1, "disagree": 0}, "mean_difference": -0.05, "mean_absolute_difference_as_percent_of_the_mean_size": 17.9, "mean_absolute_difference_in_changes_between_members_as_percent_of_their_mean_size": 3.6}, "RPBE against r²SCAN+rVV10": {"on_each_member's_sign": {"agree": 2, "disagree": 0}, "on_each_pair's_order": {"agree": 1, "disagree": 0}, "mean_difference": 0.105, "mean_absolute_difference_as_percent_of_the_mean_size": 37.5, "mean_absolute_difference_in_changes_between_members_as_percent_of_their_mean_size": 23.2}}}]}